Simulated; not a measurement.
{"formula": "BaPaBeAs3", "space_group": "P2_1/m", "property": "relaxed structure and formation energy", "method": {"name": "r²SCAN+rVV10", "program": "dft", "known_error": "On compounds of Pa to Cm in our tests, with or without rVV10, it missed over 50 measured formation enthalpies by 0.07 to 0.08 eV per atom and 147 volumes by 2.2% on average. Its competing phases and elements may have used any of our builds. Put on one zero, their energies agreed within 0.13 meV per atom in nine of ten, but about one magnetic run in fifty ended in another state."}, "notes": ["A learned potential took the relaxation's first steps, and DFT finished it. No distortion of lower symmetry was looked for, except any that an order of spins or orbitals brings, so the crystal may be unstable against one.", "The values with spin–orbit coupling rest on a further run, with no atom moved. All the others leave it out. With Pa to Cm we haven't tested the coupling's effect on the formation energy against measurement, and it can differ much between functionals and between programs.", "The hull is built from a list of measured and predicted phases of these elements, in the same method. Most of those were relaxed by a learned potential and then loosely by DFT, which in a few left the potential's cell as it was.", "In our tests the cohesive energies of Th to Cm missed by up to 1 eV per atom.", "A label such as As1 counts that element's sites, in the structure's order.", "Our list of phases has no other structure of this formula, so none was compared.", "Few compounds of Pa have been made, so a missing competing phase is likelier than usual.", "Protactinium has no stable isotope, so this crystal is radioactive."], "caution": "Some of these results are doubtful; see the notes after them.", "structure": {"cell": {"a": 8.89, "b": 4.121, "c": 9.084, "beta": 105.13}, "sites": [["Ba", "2e", 0.1925, 0.25, 0.2442], ["Pa", "2e", 0.6762, 0.25, 0.1618], ["Be", "2e", 0.0813, 0.25, 0.6026], ["As", "2e", 0.1154, 0.25, 0.8614], ["As", "2e", 0.5434, 0.25, 0.8381], ["As", "2e", 0.8188, 0.25, 0.474]], "relaxed_in": "r²SCAN+rVV10", "before_relaxation": {"source": "a calculated one from the Alexandria database", "space_group": "P2_1/m", "cell": {"a": 8.961, "b": 4.152, "c": 9.18, "beta": 105.37}, "sites": [["Ba", "2e", 0.1923, 0.25, 0.2444], ["Pa", "2e", 0.6766, 0.25, 0.1615], ["Be", "2e", 0.0828, 0.25, 0.6043], ["As", "2e", 0.1159, 0.25, 0.8617], ["As", "2e", 0.5422, 0.25, 0.8389], ["As", "2e", 0.8203, 0.25, 0.4729]]}}, "values": {"formation_energy_eV_per_atom": -1.016, "energy_above_hull_meV_per_atom": 34, "cohesive_energy_eV_per_atom": 4.71, "band_gap_eV": 0.8, "gap_is_direct": false, "least_direct_gap_eV": 1.02, "density_g_per_cm3": 6.22, "volume_Å3_per_atom": 26.77, "magnetic_order": "none", "formation_energy_with_spin_orbit_eV_per_atom": -1.029, "band_gap_with_spin_orbit_eV": 0.78, "least_direct_gap_with_spin_orbit_eV": 0.97, "dimensions_of_bonding": 3, "is_polar": false, "nearest_neighbours_Å": {"Be–As": 2.29, "Pa–As": 2.79, "Ba–As": 3.31}, "neighbours": {"Ba": "7 As (2 at 3.31, 2 at 3.35 and 3 at 3.36 Å)", "Pa": "6 As at 2.79 to 2.87 Å [PaAs₆ octahedron, angles 84 to 97°]", "Be": "4 As (1 at 2.29, 1 at 2.32 and 2 at 2.42 Å) [BeAs₄ tetrahedron, angles 105 to 117°]", "As1": "1 Be at 2.29 Å, 2 Pa at 2.82 Å and 3 Ba at 3.36 Å", "As2": "3 Pa (2 at 2.84 and 1 at 2.87 Å) and 2 Ba at 3.35 Å", "As3": "3 Be (1 at 2.32 and 2 at 2.42 Å), 1 Pa at 2.79 Å and 2 Ba at 3.31 Å"}, "shortest_distances_of_other_pairs_Å": {"Be–Be": 2.9, "Pa–Be": 3.33, "Ba–Be": 3.64}, "lowest_mixture_of_other_formulas": [{"formula": "BaBe2As2", "space_group": "I4/mmm", "share_of_atoms": 0.417, "formation_energy_eV_per_atom": -0.797, "structure_is_from": "OQMD"}, {"formula": "Ba2PaAs3", "space_group": "C2/m", "share_of_atoms": 0.25, "formation_energy_eV_per_atom": -1.376, "structure_is_from": "Alexandria"}, {"formula": "PaAs2", "space_group": "P4/nmm", "share_of_atoms": 0.188, "formation_energy_eV_per_atom": -1.073, "structure_is_from": "the Materials Project"}, {"formula": "Pa3As4", "space_group": "I-43d", "share_of_atoms": 0.146, "formation_energy_eV_per_atom": -1.184, "structure_is_from": "the Materials Project"}], "energy_above_that_mixture_meV_per_atom": 34}, "notes_on_the_results": {"notes": ["Through its 7 As, Ba shares faces with 2 Ba, edges with 2 Ba, 4 Pa and 3 Be, and corners with 6 Pa and 3 Be. Through its 6 As, Pa shares edges with 4 Ba, 4 Pa and 2 Be, and corners with 6 Ba and 1 Be. Through its 4 As, Be shares edges with 3 Ba, 2 Pa and 2 Be, and corners with 3 Ba, 1 Pa and 2 Be (Be–As–Be 117°).", "The formation energy is relative to bcc Ba, tetragonal Pa, hcp Be and grey As.", "No moments survive from a start with parallel spins.", "The band gap is indirect, from a point near k = (0.5, 0.06, −0.01) to Γ. The least direct gap lies at a point near k = (0.07, 0, 0.03). Here k is in the reciprocal axes of the conventional cell.", "At its size, the gap in r²SCAN+rVV10 is typically 20 to 40% too narrow, by our tests, and can be under half the real one."]}, "run_times": {"relaxation_and_ground_state": ["The learned potential PET-MAD, first guess at the structure, which DFT may not use (12 atoms): 11 s on 4 vCPUs (AMD EPYC).", "r²SCAN+rVV10 single point, 2 runs (12 atoms, 36 k-points): 16 s and 28 s (spin-polarised) on 4 vCPUs (Intel Xeon).", "r²SCAN+rVV10 single point, 2 runs (12 atoms): 12 s (144 k-points) and 14 s (120 k-points) on 16 vCPUs (Intel Xeon).", "r²SCAN+rVV10 relaxation (12 atoms, 60 k-points, 6 steps): 15 s on 16 vCPUs (Intel Xeon).", "r²SCAN+rVV10 single point with band energies, 3 runs (12 atoms, 72 k-points): from 10 s (bands at 27 k-points) to 15 s (bands at 141 k-points) on 16 vCPUs (Intel Xeon), summing to 39 s.", "r²SCAN+rVV10+SOC single point with band energies (12 atoms, 36 k-points, bands at 16 k-points): 33 s on 16 vCPUs (Intel Xeon).", "Together these used 34 vCPU-minutes."]}}